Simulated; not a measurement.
{"formula": "MgPdF4", "space_group": "Cmmm", "property": "electric field gradients and quadrupole couplings", "method": {"name": "r²SCAN", "program": "dft", "known_error": "In our tests on 74 crystals, none a known magnet or with a U, 83 quadrupole couplings lay typically 10% from the measured ones, but small ones can be far off, and in four salts with nearly degenerate d orbitals Fe's Mössbauer splittings were mostly 1.6 to 3 times too large."}, "notes": ["The gradients are for atoms at rest. Vzz is the tensor's principal value of largest size. A coupling is the size of eQVzz/h, for the isotope's tabulated quadrupole moment Q (Stone, IAEA, INDC(NDS)-0833, 2021). A site's number counts its element's sites in the structure's order.", "The gradients are those of the magnetic state, whose order, uneven filling of the orbitals or slight distortion can give a site a gradient or an asymmetry that the structure's symmetry forbids. Where it makes a site's atoms differ, the largest is given. An NQR line leaves out the hyperfine field of that order, which would split it.", "The remaining notes are on the crystal's structure and ground state.", "r²SCAN can choose the wrong magnetic order, or give one to a crystal that really has none."], "caution": "Some of these results are doubtful; see the notes after them.", "values": {"sites": {"Mg": {"Vzz_1e21_V_per_m2": 1.13, "asymmetry": 0.05, "Vzz_axis": "along a", "isotope": "25Mg", "quadrupole_coupling_size_MHz": 5.44, "highest_NQR_line_MHz": 1.63}, "Pd": {"Vzz_1e21_V_per_m2": null}, "F1": {"Vzz_1e21_V_per_m2": -7.05, "asymmetry": 0.85}, "F2": {"Vzz_1e21_V_per_m2": -8.82, "asymmetry": 0.23}}}, "structure": {"cell": {"a": 6.847, "b": 6.899, "c": 3.179}, "sites": [["Mg", "2a", 0, 0, 0], ["Pd", "2c", 0.5, 0, 0.5], ["F", "4h", 0.1827, 0, 0.5], ["F", "4i", 0, 0.2855, 0]], "relaxed_in": "r²SCAN", "starting_structure": "a calculated one from the Alexandria database"}, "ground_state": {"method": "r²SCAN", "program": "dft", "energy_above_hull_meV_per_atom": 34, "magnetic_order": "antiferromagnetic"}, "notes_on_the_results": {"notes": ["In 10²¹ V/m², Vzz comes out as −1.42 (asymmetry 0.03) at Pd. That isn't given as a value, since it's what is left of large parts that cancel, on which our codes have disagreed.", "Where the asymmetry is near 1, Vzz's sign and axis say little.", "The remaining notes are on the crystal's structure and ground state.", "Without a U, the gap in r²SCAN of a compound with moments on an open d shell can be several times too narrow."]}, "run_times": {"this_property": ["r²SCAN single point with electric field gradients (12 atoms, 256 k-points, spin-polarised): 14 s on 16 vCPUs (AMD EPYC)."]}}